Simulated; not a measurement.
{"formula": "CuWO4", "space_group": "P-1", "property": "the thermal expansion, the Grüneisen parameter, and the volume and bulk modulus when warm", "method": {"name": "quasi-harmonic phonons, starting from the crystal as relaxed in r²SCAN", "program": "The DFT code; the learned potential PET-OMat", "settings": {"functional": "r2SCAN", "axes": false}, "run_in": "r²SCAN", "by_quantity": ["Grüneisen parameter: r²SCAN, quasi-harmonic to first order, at 300 K", "heat capacity: r²SCAN, quasi-harmonic to first order, at constant pressure, with the electrons' part, if any, at 300 K", "linear thermal expansion: r²SCAN, quasi-harmonic to first order, at 300 K; a mean over directions", "mean linear thermal expansion: r²SCAN, quasi-harmonic to first order; a mean over directions"], "in_general": "Phonons at a few wavevectors are calculated with the crystal pulled and pushed, after relaxing it in the chosen functional. Grüneisen's relation gives the expansion, at the volume of 0 K. Further anharmonicity and magnetic disorder are left out. For 50 simple crystals at 300 K, PBEsol and r²SCAN were typically 5–10% off measurement, and one time in ten a quarter off (Adachi, 2009; Corruccini and Gniewek, 1961; others). The DFT code gives the forces and stresses. Our own scripts take the compliance and the phonons by finite differences, and sum over the modes. Learned potentials, on structures that they relaxed, usually guide the choice of wavevectors and swelling.", "caveats": ["Learned potentials only chose its wavevectors and screened its stability.", "Here the full approximation takes each frequency as a straight line in the strain. In our test on seven cubic crystals, a fifth to a third of its rise over the first-order value came from that simplification.", "This first-order formula was chosen here over the full quasi-harmonic one because it matched measured expansions better, and this crystal may have been among those compared."]}, "caution": "Some of these results are doubtful; see the notes after them.", "values": {"mean_linear_thermal_expansion_at_300_K_by_r²SCAN_in_10⁻⁶/K": 8.1, "mean_linear_thermal_expansion_from_300_to_1000_K_by_r²SCAN_in_10⁻⁶/K": 8.8, "mean_Grüneisen_parameter_at_300_K_by_r²SCAN": 0.72, "thermal_pressure_coefficient_at_300_K_by_r²SCAN_in_MPa/K": 1.99, "Reuss_bulk_modulus_at_300_K_by_r²SCAN_in_GPa": null, "heat_capacity_at_constant_pressure_at_300_K_by_r²SCAN_in_J/(K·mol_of_atoms)": 18.6, "volume_at_300_K_with_vibrations_by_r²SCAN_in_Å³_per_atom": "11.23 (and 11.13 without them)", "mean_linear_thermal_expansion_at_300_K_in_the_full_quasi-harmonic_approximation_by_r²SCAN_in_10⁻⁶/K": 9.0, "share_of_the_positive_part_of_the_expansion_at_300_K_that_modes_with_a_negative_Grüneisen_parameter_cancel_by_r²SCAN_in_%": 1}, "structure": {"cell": {"a": 4.72, "b": 4.874, "c": 5.874, "alpha": 87.78, "beta": 82.03, "gamma": 86.96}, "sites": [["Cu", "2i", 0.0065, 0.2476, 0.3447], ["W", "2i", 0.4779, 0.2551, 0.8279], ["O", "2i", 0.2348, 0.9036, 0.3806], ["O", "2i", 0.2491, 0.4297, 0.649], ["O", "2i", 0.2832, 0.9485, 0.911], ["O", "2i", 0.2858, 0.4289, 0.1206]], "relaxed_in": "r²SCAN", "starting_structure": "a measured one from the Crystallography Open Database"}, "notes_on_the_results": {"notes": ["Thermal expansion, quasi-harmonic to first order, in the DFT code with r²SCAN. The phonons are frozen waves at 2 special wavevectors, in supercells of up to 48 atoms, with the crystal pulled and pushed by up to 0.8%. As a check, a set that samples the zone more coarsely (one special wavevector, in a supercell of 48 atoms) gives a mean coefficient of 8.4 × 10⁻⁶/K and a mean Grüneisen parameter of 0.75. Both sets were chosen by the learned potential PET-OMat, which gives 5.2 × 10⁻⁶/K for the mean coefficient, on a structure that the potential relaxed and DFT didn't.", "At 300 K the mean linear coefficient is 8.1 × 10⁻⁶/K. The mean coefficient is 7.3 at 200 K, 8.5 at 400 K, 8.7 at 500 K, 8.9 at 700 K, 9.0 at 1000 K and 9.1 at 1300 K, and averages 8.8 from 300 to 1000 K. The modes and the stiffness are kept as at 0 K, so a real crystal's coefficient usually rises further when hot. At 100 K these wavevectors give 5.1, which may be far off, since they stand poorly for the lowest modes.", "At 300 K the coefficient is the mean Grüneisen parameter, 0.72, times the heat capacity, 2.75 J/(K cm³), over three times the bulk modulus, 81.7 GPa by Reuss's bound, all at the volume that zero-point motion gives at 0 K. The first two multiply to the thermal pressure coefficient, by which the pressure rises at fixed volume: 1.99 MPa/K. The full quasi-harmonic approximation, which lets the crystal soften as it swells, gives 9.0 × 10⁻⁶/K, and in insulators tends to overshoot. Here the full approximation takes each frequency as a straight line in the strain. In our test on seven cubic crystals, a fifth to a third of its rise over the first-order value came from that simplification.", "The lowest third of the modes, at 144 cm⁻¹ on average and with 40% of their kinetic energy on W, have a Grüneisen parameter of 1.16, and add 5.6 × 10⁻⁶/K to the mean coefficient. For the middle third (331 cm⁻¹, 80% on O) those are 0.48 and 2.0, and for the highest (673 cm⁻¹, 95% on O) 0.25 and 0.6. In the coarser set of wavevectors the parameters differ from these by up to 0.06, and the frequencies by up to 3%. Modes with a negative Grüneisen parameter cancel 1% of what the rest adds. In the coarser set that share is 1%.", "Zero-point motion changes the static crystal's volume by +0.41%, and warming to 300 K by a further +0.50%, which makes 11.23 Å³ per atom. The bulk modulus, 86.3 GPa in the static crystal, changes far more steeply with that than a crystal's usually does. So the 76.0 GPa that it comes to when warm isn't counted as a result, and the coefficients, which are divided by it, are less sure. The heat capacity at 300 K is 18.5 J/(K·mol of atoms) at constant volume, and 18.6 at constant pressure.", "The calculated modes' frequencies follow, in cm⁻¹ at the volume of 0 K, with each one's Grüneisen parameter under an even pressure in brackets. At q = (1/4, 0, 0), which stands for 50.0% of the zone: 34 (5.24), 55 (0.36), 90 (0.70), 102 (2.06), 107 (2.55), 129 (1.01), 146 (0.88), 175 (0.69), 185 (0.43), 200 (0.55), 221 (0.72), 229 (0.03), 243 (1.36), 272 (0.44), 286 (0.22), 294 (0.29), 298 (0.48), 313 (0.17), 318 (0.14), 353 (0.79), 364 (0.54), 394 (0.37), 407 (0.64), 431 (0.34), 470 (0.38), 477 (0.62), 537 (0.69), 543 (0.00), 552 (0.21), 659 (0.48), 711 (0.29), 728 (−0.24), 780 (−0.48), 811 (0.39), 889 (0.01), 911 (−0.11). At q = (1/4, 1/2, 0), which stands for 50.0% of the zone: 77 (2.00), 88 (1.15), 107 (0.63), 109 (2.34), 122 (0.83), 123 (0.65), 153 (0.97), 157 (1.26), 190 (0.37), 208 (0.76), 219 (0.36), 237 (0.80), 253 (0.65), 264 (0.52), 277 (0.38), 283 (0.51), 296 (0.47), 312 (0.19), 327 (0.33), 351 (0.69), 374 (0.25), 392 (0.31), 408 (0.86), 427 (0.52), 471 (0.22), 498 (0.47), 518 (0.03), 544 (0.43), 568 (0.89), 665 (0.36), 684 (0.34), 747 (0.01), 795 (−0.40), 810 (0.08), 891 (−0.06), 899 (0.00). Here q is in the reciprocal axes of the conventional cell.", "In DFT the crystal is stable at the wavevectors that were calculated, near the volume that zero-point motion gives it, and hasn't been tested elsewhere. It is stable throughout the zone in the learned potential PET-OMat, on a structure that the potential relaxed and DFT didn't. Left out are defects, melting and other changes of phase, and any anharmonicity beyond the modes' shift with strain. The spins keep their order at 0 K, so what its loss does to the volume, which makes Invar and other magnets shrink, is left out too."], "on_the_method": {"caveats": ["The modes and the stiffness are kept as at 0 K, so a real crystal's coefficient usually rises further when hot. At 100 K these wavevectors give 5.1, which may be far off, since they stand poorly for the lowest modes."]}}, "run_times": {"this_calculation": ["The learned potential PET-OMat, relaxation, and quasi-harmonic phonons in supercells (12-atom unit cell): 78 s on 4 vCPUs (AMD EPYC).", "r²SCAN single point, 160 runs (spin-polarised): from 12 s (24 atoms, 96 k-points) to 4.8 min (48 atoms, 48 k-points) on 16 vCPUs, summing to 3.9 h.", "Together these used 63 vCPU-hours."]}}